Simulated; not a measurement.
{"material": "I4/m Zr₅Te₄(110) on Cmcm ZrGe₂(001)", "family": "joints between two conductors", "design": {"substrate": "ZrGe2", "film": "Zr5Te4", "fit": 1}, "method": "One abrupt interface between two stoichiometric slabs in vacuum, at 0 K, with the film strained to the substrate. Indices are on the axes of each space group's standard setting. Each crystal was relaxed beforehand in r²SCAN+rVV10 in VASP. The learned potential PET-MAD ranked its faces and endings, and with D3 chose the arrangement, and but for magnetic metals and some other magnets set the film's thinning and inner displacements and each slab's far face, which DFT holds as they are. r²SCAN+rVV10 in our DFT code (PAW, 480 eV, dipole correction) relaxed up to 6 Å on each side of the interface, and the same atoms of each slab alone, for up to three pairs of endings. The values are those of the pair with the highest work of separation less the cost of its two cuts, which is the potential's less what the bare slabs gain in DFT.", "check_against_measurements": {"summary": "The works were compared with published values for 30 pairs. The 6 pairs of solid elements, whose values rest on estimated surface energies, were 0.27 J/m² off (root mean square), but the 24 of a metal on a carbide, nitride or boride, mostly measured as liquid drops and then raised by 28% (the median by which the solid metals' calculated surface energies exceed their liquids' measured surface tensions), were 1.3 J/m² too high on average, and their differences hardly beat predicting none (1.15 against 1.26 J/m²). The work functions of 41 faces, nearly all of elements, were 0.31 eV off, and 0.11 eV too low on average. Works between other compounds, and the distance, are unchecked. About a fifth of the library was added after this comparison: most of its magnets, ordered alloys and semimetals, every crystal of over 24 atoms, and those with Pr, Nd or a noble gas.", "properties": {"work of separation": {"bar": "missed, with an error in a change of 1.18 J/m², against a bar of 0.45 and 1.44 for predicting no change", "least_change_taken_as_resolved": "1.45 J/m²"}, "contact potential": {"bar": "missed, with an error in a change of 0.41 eV, against a bar of 0.30 and 0.82 for predicting no change", "least_change_taken_as_resolved": "0.45 eV"}}}, "warnings": ["Nothing tests how far the two crystals would react in time, or whether this interface could be grown. Other faces, endings or oxygen contents can give very different values."], "substrate": {"formula": "ZrGe2", "space_group": "Cmcm", "lattice_lengths_A": [3.81, 15.131, 3.762], "face": "(001)", "cells_in_the_ending": 1, "outer_planes_before_relaxing": "ZrGe₂, ZrGe₂ at 1.9 Å", "on_the_relaxed_bare_face": "each element's outermost atom lies at a depth of 0.0 Å for Ge and 0.2 Å for Zr", "bare_work_function_eV": 4.29}, "film": {"formula": "Zr5Te4", "space_group": "I4/m", "lattice_lengths_A": [10.804, 10.804, 3.87], "face": "(110)", "cells_in_the_ending": 1, "outer_planes_before_relaxing": "ZrTe, Te at 0.8 Å, Zr at 2.1 Å, Zr at 2.5 Å", "on_the_relaxed_bare_face": "each element's outermost atom lies at a depth of 0.0 Å for Te and 0.3 Å for Zr", "note": "The lattice lengths are the unstrained crystal's, and the bare levels the strained film's.", "bare_work_function_eV": 3.56}, "fit": "1 cell of Zr₅Te₄(110) on 1 of ZrGe₂(001), with [001] along [100], in 28.8 Å² and 39 atoms; the film is strained by −1.0% and −1.5% in the plane and +1.2% along its normal", "values": {"work_of_separation_J_per_m2": 1.71, "shortest_distance_across_A": 2.74, "contact_potential_eV": -0.73}, "standard_errors": {}, "definitions": {"work_of_separation_J_per_m2": "The energy to part the interface into two relaxed slabs, with the film still strained.", "shortest_distance_across_A": "The shortest distance between an atom of the substrate and one of the film.", "contact_potential_eV": "The film's work function less the substrate's, on the bare faces that join."}, "search": ["the learned potential PET-MAD, with D3's dispersion, relaxed 32 placings, and has a work of separation of 1.89 J/m² for this one", "ZrGe₂ ends, before relaxing and in one cell of its face, in ZrGe₂, ZrGe₂ at 1.9 Å", "Zr₅Te₄ ends, before relaxing and in one cell of its face, in ZrTe, Te at 0.8 Å, Zr at 2.1 Å, Zr at 2.5 Å"], "other_endings": [], "bonding": "shortest distance across 2.74 Å (Zr–Ge, the film's atom first); contacts within 1.17 times their covalent radii and 0.7 Å of both atoms' shortest: Zr–Ge 10.4 per nm² at 2.74–3.01 Å, Te–Zr 6.9 per nm² at 3.04–3.05 Å", "structure": {"cell_A": [[3.81, 0.0, 0.0], [1.905, 7.565, 0.0], [0.0, 0.0, 40.32]], "symbols": "Zr Ge Ge Zr Ge Ge Zr Ge Ge Zr Ge Ge Zr Ge Ge Zr Ge Ge Zr Ge Ge Te Zr Te Zr Zr Zr Te Zr Te Te Zr Te Zr Zr Zr Te Zr Te", "substrate_atoms": 21, "positions_from_the_learned_potential_A": [[3.81, 1.55, 7.21], [3.82, 7.04, 6.93], [1.91, 3.73, 7.09], [1.91, 6.0, 8.88], [1.9, 0.86, 9.03], [3.81, 3.8, 8.86], [3.81, 1.63, 10.89], [3.81, 6.66, 10.84], [1.91, 3.8, 10.84], [1.9, 5.97, 12.73], [1.9, 0.87, 12.73], [3.81, 3.79, 12.73], [3.81, 1.61, 14.61], [3.81, 6.72, 14.58], [1.91, 3.77, 14.6], [1.91, 5.97, 16.42], [1.9, 0.89, 16.51], [3.81, 3.78, 16.63], [3.81, 1.59, 18.33], [3.81, 6.57, 18.29], [1.91, 3.84, 18.44], [1.9, 5.18, 33.39], [3.81, 7.32, 33.05], [3.81, 1.87, 32.61], [3.81, 4.46, 31.28], [1.9, 6.89, 30.77], [1.9, 1.75, 30.37], [1.9, 4.35, 29.04], [3.81, 6.42, 28.29], [3.81, 1.06, 28.25], [3.81, 5.13, 25.66], [1.9, 7.33, 25.61], [1.9, 1.84, 24.89], [1.9, 4.45, 23.55], [3.81, 6.85, 23.09], [3.81, 1.73, 22.7], [3.81, 4.31, 21.35], [1.91, 6.24, 20.22], [1.91, 0.99, 20.62]], "relaxed_positions_A": [[3.81, 1.55, 7.21], [3.82, 7.04, 6.93], [1.91, 3.73, 7.09], [1.91, 6.0, 8.88], [1.9, 0.86, 9.03], [3.81, 3.8, 8.86], [3.81, 1.63, 10.89], [3.81, 6.66, 10.84], [1.91, 3.8, 10.84], [1.9, 5.97, 12.73], [1.9, 0.87, 12.73], [3.81, 3.79, 12.73], [3.81, 1.6, 14.64], [3.81, 6.71, 14.59], [1.91, 3.79, 14.6], [1.9, 5.97, 16.44], [1.9, 0.86, 16.54], [3.81, 3.79, 16.62], [3.8, 1.58, 18.36], [3.81, 6.55, 18.3], [1.91, 3.81, 18.43], [1.9, 5.17, 33.42], [3.81, 7.3, 33.09], [3.81, 1.85, 32.65], [3.81, 4.45, 31.32], [1.9, 6.87, 30.81], [1.9, 1.73, 30.4], [1.9, 4.33, 29.08], [3.81, 6.41, 28.33], [3.81, 1.05, 28.29], [3.81, 5.11, 25.7], [1.9, 7.32, 25.65], [1.91, 1.83, 24.93], [1.91, 4.42, 23.58], [3.81, 6.85, 23.12], [3.81, 1.75, 22.73], [3.81, 4.32, 21.39], [1.9, 6.21, 20.23], [1.9, 0.94, 20.65]], "largest_force_eV_per_A": 0.012}, "run_times": ["structure search with the learned potential PET-MAD and D3 (39 atoms): 97 s on 16 vCPUs (AMD EPYC).", "r²SCAN+rVV10 relaxation of a slab in our DFT code, 3 runs (18 to 39 atoms): 35 to 48 s each on 16 vCPUs (AMD EPYC, Intel Xeon).", "r²SCAN+rVV10 single point of a slab in our DFT code, 3 runs (18 to 39 atoms): 20 to 98 s each on 16 vCPUs (AMD EPYC, Intel Xeon)."]}